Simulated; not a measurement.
{"formula": "Ba2Pt3RuO12", "space_group": "R-3m", "property": "plasma frequency and Fermi velocity", "method": {"name": "r²SCAN", "program": "The DFT code and BoltzTraP2 26.3.1", "known_error": "In our tests on 28 metals, its plasma frequencies missed the measured ones by 13% in the median and were mostly too high, most of all in the magnets Fe and FeSn, at 1.7 and 2.6 times the measured."}, "notes": ["BoltzTraP2 interpolated the bands from 595 irreducible k-points. The sums over the Fermi surface are at 300 K, without spin–orbit coupling. The plasma frequency is Drude's, unscreened. All electrons are taken to have one mean free path λ, which isn't calculated. Correlations that make electrons heavier are left out.", "These are the figures of the magnetic order that is given, and can change much with that order.", "The remaining notes are on the crystal's structure and ground state.", "Without a U, r²SCAN can turn an insulating oxide or halide with moments into a metal.", "The magnetic orders were compared without spin–orbit coupling, which is strong on Ru, and can change which is lowest.", "r²SCAN can give a metal moments that are too large, or that the real one lacks, and can choose the wrong order."], "structure": {"cell": {"a": 7.026, "c": 17.47}, "sites": [["Ba", "6c", 0, 0, 0.3528], ["Pt", "9d", 0.5, 0, 0.5], ["Ru", "3a", 0, 0, 0], ["O", "18h", 0.13, 0.87, 0.9419], ["O", "18h", 0.1343, 0.8657, 0.2041]], "relaxed_in": "r²SCAN", "starting_structure": "a calculated one from the Alexandria database"}, "values": {"plasma_frequency_eV": 1.44, "rms_fermi_velocity_1e5_m_per_s": 1.77, "resistivity_times_mean_free_path_1e-16_ohm_m2": 44.8, "lowest_plasma_frequency_eV": 1.39, "highest_plasma_frequency_eV": 1.52, "resistivity_times_mean_free_path_along_best_axis_1e-16_ohm_m2": 44.0, "resistivity_times_mean_free_path_along_worst_axis_1e-16_ohm_m2": 45.2, "spin_polarisation_of_current_percent": 52}, "ground_state": {"method": "r²SCAN", "program": "dft", "energy_above_hull_meV_per_atom": 62, "magnetic_order": "ferromagnetic"}, "notes_on_the_results": {"notes": ["The plasma frequency is 1.39 eV in the ab plane and 1.52 along c, with a root mean square of 1.44.", "The resistivity times λ is 45.2 × 10⁻¹⁶ Ω m² in the ab plane and 44.0 along c, with a harmonic mean of 44.8.", "The mean plasma frequency is 1.25 eV for the majority spin and 0.71 eV for the minority spin, which add in squares. In these sums the two spins have 0.25 and 0.10 states per eV and atom, with root-mean-square velocities of 1.83 and 1.61 × 10⁵ m/s. With one relaxation time, the current's spin polarisation is 52%, in favour of the majority spin."]}, "run_times": {"this_property": ["r²SCAN single point with band energies, 5 runs (18 atoms, 8×8×8 k-mesh, spin-polarised): from 55 s (bands at 88 k-points) to 2.0 min (bands at 595 k-points) on 16 vCPUs (AMD EPYC), summing to 7.9 min.", "BoltzTraP2, band interpolation and Boltzmann transport, 3 runs (18 atoms, 11 bands): from 4 s (88 irreducible k-points) to 6 s (595 irreducible k-points) on 4 vCPUs (AMD EPYC), summing to 15 s.", "Together these used 2.1 vCPU-hours."]}}